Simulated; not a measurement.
{"formula": "U2N3", "space_group": "P-3m1", "property": "orbital make-up of the electronic states", "method": {"name": "r²SCAN, with Löwdin's projections of the states", "program": "our DFT code", "known_error": "In our tests on 61 crystals, our DFT code and VASP agreed within 0.05 eV on a centre and 1 point on a share nine times in ten, but another choice of orbitals often changes a share by 10 to 60% of itself, and typically moves a centre by 0.1 eV, or by 0.3 for an early metal's d and 0.7 for a metal's p."}, "notes": ["Our DFT code projects the states on free atoms' orbitals, made orthogonal by Löwdin's method, and our own script averages over energy, so counts and shares are approximate.", "A shell's centre is the mean energy of the middle 80% of its filled states, over all its element's atoms, and its marks are the means around their 10% and 90% points. Its count includes its share of the bonds, so a formally empty shell has one too.", "What a shell has below the lowest energy that is counted, as in the 2s bands of N, O and F, is left out, so its count can be short.", "Energies are from the Fermi level, and states are counted down to −12 eV. A shell may have gaps between its marks, so its centre is a mean and needn't be a level. Weight in a distant band can pull a mark far out, and the centre too.", "In reality the 5f states of U are much changed by spin–orbit coupling and by correlation, which are left out, so their figures are only a rough guide.", "Densities of states are of both spins, and are converged to about 5%, except beside narrow peaks and in dips. Those at the Fermi level are averaged over about 0.1 eV, so beside a steep edge they take in its tail.", "The rest of the states lies in shells that aren't named, such as most elements' outer s, or in no orbital, as between the atoms. Most metals' empty p shells aren't projected on, so their neighbours' counts and shares take in part of that weight.", "The d shell of U is wide enough to take in part of the neighbours' states, so its weight in the filled states and at the Fermi level can be too high.", "The remaining notes are on the crystal's structure and ground state.", "A real form can lie above another if it is made at high pressure or temperature. DFT can also misrank two forms, as r²SCAN puts rutile above anatase, and hcp Co above bcc.", "A partly filled 5f shell has several states in r²SCAN, and a calculation can end in one that is up to 0.1 eV per atom above the lowest, with another gap and another ranking of the magnetic orders. In our tests, r²SCAN's volumes for metals with moments on uranium ran from 4% too small to 7% too large. In our tests against measurement, r²SCAN bound U₂N₃ too strongly, by 0.12 to 0.15 eV per atom, though it had UN's formation energy right.", "DFT can miss strong correlation in the 5f bands of uranium, so the real states at the Fermi level may be quite different.", "r²SCAN can give a metal moments that are too large, or that the real one lacks, and can choose the wrong order."], "caution": "The crystal's structure or ground state is in some doubt; see the notes after the results.", "structure": {"cell": {"a": 3.713, "c": 5.747}, "sites": [["U", "2d", "1/3", "2/3", 0.2415], ["N", "1a", 0, 0, 0], ["N", "2d", "1/3", "2/3", 0.6478]], "relaxed_in": "r²SCAN", "starting_structure": "a calculated one from the Materials Project"}, "values": {"filled_shells": {"U 6d": {"electrons_per_atom": 1.7, "centre_eV": -4.16, "lower_mark_eV": -5.5, "upper_mark_eV": -1.8}, "U 5f": {"electrons_per_atom": 2.7, "centre_eV": -1.57, "lower_mark_eV": -4.0, "upper_mark_eV": -0.2}, "N 2p": {"electrons_per_atom": 3.7, "centre_eV": -3.61, "lower_mark_eV": -5.2, "upper_mark_eV": -2.2}}, "states_at_the_fermi_level_per_eV_per_atom": 0.35, "mean_states_per_eV_per_atom_in_ranges_from_the_fermi_level": {"−1.5 to 0 eV": 0.4, "−0.3 to 0 eV": 0.75, "0 to 0.3 eV": 0.36, "0 to 1.5 eV": 1.49}, "shares_at_the_fermi_level_percent": {"U 5f": 91, "U 6d": 6, "N 2p": 2, "the rest": 1}, "states_at_the_fermi_level_per_eV_per_atom_of_its_element": {"U 6d": 0.053, "U 5f": 0.8, "N 2p": 0.013}}, "ground_state": {"method": "r²SCAN", "program": "our DFT code", "energy_above_hull_meV_per_atom": 27, "magnetic_order": "ferromagnetic"}, "notes_on_the_results": {"notes": ["Within 1.5 eV of the Fermi level the density of states, per eV and atom and averaged over about 0.1 eV, is highest (3.10) at +1.30 eV. Unaveraged, it is under 0.002, as in a gap or a very light band, from about −1.42 to −0.82 eV.", "The remaining notes are on the crystal's structure and ground state.", "The crystal lies 27 meV per atom above another structure of this formula, a measured one (COD 4124681) in space group Ia-3.", "The ground state's moments on uranium are the spins alone, without the orbital moments that spin–orbit coupling brings. The real moments on uranium, and their order, may be quite different, and in many such metals they vanish."]}, "run_times": {"this_property": ["Our DFT code, r²SCAN single point with density of states (5 atoms, 726 k-points, 4,800-point k-mesh for the density of states, spin-polarised): 23 s on 16 vCPUs (AMD EPYC)."]}}